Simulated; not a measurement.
{"material": "amorphous SiO₂/largely crystalline HfO₂ with an oxide layer of 75% Mo and 25% Ge", "family": "dipole layers between amorphous silica and largely crystalline hafnia", "design": {"dopant": "Ge", "codopant": "Mo", "share": 75}, "added_cations_1e14_per_cm2": {"Ge": 1.81, "Mo": 5.44}, "method": "Learned potentials made this structure. NEP89 quenched the two films, and PET-MAD relaxed them, and then, with every mass set to 25 u, melted the middle of the stack at 5000 K, held it at 3200 K for 4.5 ps, cooled it to 1400 K in 9 ps and then to 100 K, and relaxed it. r²SCAN at 500 eV (PAW, Γ point, dipole correction) then relaxed it for up to 12 steps, towards 0.12 eV/Å. Atoms tagged 0 stayed where the potentials put them, and those tagged 2 moved as one body. The undoped stacks' and crystalline oxides' values were calculated beforehand in the DFT code, with the same PAW files. A threshold shift is the vacuum step of a blank, which is the same stack with a layer of HfO₂, less this stack's.", "check_against_measurements": "This method missed its check: for six elements, differences between mean shifts were 0.32 V off, where 0.25 was allowed and predicting no change gives 0.44. That supports a large change's direction, and not its size. The other quantities are unchecked. No measured shift was compared for Ge. No measured shift was compared for Mo.", "limits": "There is no silicon channel, gate metal or fixed charge, and the layer was put at the interface by hand. The potentials have no explicit long-range electrostatics. PET-MAD's energies favour large dipoles more than r²SCAN's do, so it probably exaggerates differences between layers. The slab's free faces can set its gap. The melt's height is fixed by an assumed volume for each oxide, which the added thickness mostly repeats.", "note": "This is one small glass. Its step scatters from glass to glass by 0.6 to 1.2 V, depending on the layer, so only the mean of many is a prediction. A state's shares are as the DFT code divides it among the atoms, and another division would give other shares.", "zero_of_the_shifts": "The blank only adds HfO₂ to HfO₂, which should shift nothing, yet its vacuum step lies 0.26 ± 0.05 V from that of the stack with no layer, for an unknown cause. So the zero of these shifts is unsure by about that much, and those from the blank were mostly more negative than the measured ones. This layer's mean shift is negative from the blank and positive from the stack with no layer, so the calculation doesn't show which way it moves a threshold.", "threshold_shift_of_all_cells_V": {"mean": -0.179, "standard_error": 0.084, "cells": 123, "mean_from_the_stack_with_no_layer": 0.086}, "r2SCAN": {"vacuum_step_hafnia_less_silica_eV": -1.057, "slab_gap_eV": 1.58, "highest_filled_state_shares": {"O": 0.95, "Si": 0.0, "Hf": 0.05, "Mo": 0.0, "Ge": 0.0}, "lowest_empty_state_shares": {"O": 0.38, "Si": 0.01, "Hf": 0.02, "Mo": 0.59, "Ge": 0.0}, "threshold_shift_V": -0.72, "largest_force_left_eV_per_angstrom": 0.068, "dopants": {"Ge": {"effective_coordination_number": 3.97, "oxygen_bond_angstrom": 1.751, "share_of_its_oxygens_on_Si": 0.62, "share_of_its_oxygens_on_Hf": 0.12}, "Mo": {"effective_coordination_number": 3.94, "oxygen_bond_angstrom": 1.78, "share_of_its_oxygens_on_Si": 0.2, "share_of_its_oxygens_on_Hf": 0.44}}, "Si_O_Si_bridges": 41, "oxygens_on_one_Si": 14, "O_O_bonds": 0}, "structure_from_the_learned_potentials": {"cell_angstrom": [10.5, 10.5, 31.0], "elements": "O O Si O Si Si Si O O O O Si O O O O O O O Si O Si O Si O Si Si O O Si O Si O O O O O Si O O Si O Si Si O O Si O O O O Si Si O O O Si O Si O O O O O O O O Si O Si Si O O O O O Hf O O Hf Hf Hf O O Hf O O O O O Hf O O Hf Hf Hf Hf O O O O O Hf O Hf O O O Hf O O O O O O O Hf Hf Hf Hf Hf O Hf Hf O O O O O O Hf O O Hf O O O Hf O O Hf O O O O Mo O Mo O Mo O O O O O O Mo O O Mo O Mo O O O O O Ge O O Ge O O O", "tags": "101011100100100101101010100100100100001110111010000001001110011101100010112121111111211222211212121111211221211222221111112121111111211112211111111111111111111111111111111111", "positions_angstrom": [[3.69, 0.99, 9.975], [4.858, 1.587, 7.727], [4.746, 6.575, 9.595], [4.294, 5.002, 6.805], [10.254, 6.081, 10.976], [3.738, 2.752, 12.738], [1.169, 6.271, 13.561], [9.667, 4.363, 6.21], [8.791, 8.791, 8.353], [1.461, 9.818, 11.838], [9.619, 6.216, 7.873], [8.195, 3.984, 6.83], [3.736, 5.5, 10.253], [8.882, 0.385, 5.258], [7.023, 5.058, 6.474], [9.765, 3.068, 10.458], [2.601, 3.229, 5.994], [3.094, 1.246, 12.715], [5.073, 2.6, 11.831], [2.325, 1.642, 6.095], [10.389, 6.392, 12.546], [7.65, 1.052, 6.104], [8.603, 0.71, 19.17], [9.894, 7.629, 8.609], [3.994, 8.391, 12.982], [5.708, 5.776, 7.062], [1.197, 8.036, 6.334], [0.07, 10.169, 14.251], [0.794, 8.129, 7.931], [0.125, 5.529, 6.779], [5.306, 7.418, 10.85], [8.999, 10.402, 8.359], [2.305, 1.253, 7.698], [2.434, 6.027, 12.513], [0.942, 1.291, 5.352], [7.701, 0.554, 7.656], [5.988, 5.991, 8.65], [3.509, 1.893, 8.604], [7.195, 1.019, 12.079], [9.272, 9.237, 12.166], [6.648, 2.605, 12.006], [0.524, 9.231, 5.481], [5.238, 7.487, 12.46], [3.162, 8.347, 14.388], [2.714, 3.582, 11.782], [8.339, 3.732, 8.427], [2.503, 5.078, 11.212], [3.242, 3.494, 8.614], [4.696, 9.592, 7.17], [5.389, 7.23, 6.4], [7.774, 2.646, 6.051], [4.857, 0.524, 6.469], [4.173, 8.086, 7.078], [8.832, 5.379, 10.599], [3.883, 7.493, 8.572], [3.593, 0.827, 5.486], [8.491, 3.922, 10.003], [1.735, 7.621, 14.252], [0.083, 10.157, 12.652], [1.544, 5.079, 7.439], [6.196, 0.616, 5.571], [1.237, 1.498, 10.208], [7.063, 3.396, 13.331], [10.155, 7.486, 10.182], [0.556, 6.672, 5.713], [9.252, 0.513, 9.84], [1.057, 5.236, 10.471], [10.387, 0.167, 5.838], [2.803, 8.039, 6.217], [2.924, 4.26, 7.209], [10.202, 1.568, 10.638], [10.269, 0.291, 7.449], [5.092, 2.779, 22.283], [8.566, 0.98, 22.978], [6.138, 4.561, 23.918], [10.042, 2.749, 20.21], [1.864, 6.307, 24.895], [5.126, 6.353, 22.166], [2.347, 3.71, 16.663], [3.686, 6.358, 20.338], [7.271, 6.389, 18.91], [2.666, 10.088, 17.248], [6.139, 2.765, 15.902], [8.503, 8.028, 22.911], [9.549, 1.058, 24.672], [7.788, 2.734, 21.421], [10.311, 9.543, 20.924], [6.137, 1.06, 23.925], [8.335, 2.808, 25.019], [3.193, 8.059, 24.856], [7.026, 6.313, 23.3], [6.413, 7.393, 16.99], [3.501, 4.505, 21.051], [1.864, 9.804, 24.898], [4.088, 8.064, 23.044], [7.027, 2.809, 23.3], [6.92, 10.356, 19.158], [8.333, 6.303, 25.015], [7.464, 8.366, 19.347], [0.957, 8.187, 17.363], [8.181, 4.719, 19.058], [10.069, 7.069, 19.741], [9.55, 4.559, 24.66], [5.159, 6.315, 18.942], [4.314, 2.533, 20.158], [3.189, 1.056, 24.846], [0.112, 2.8, 23.956], [3.187, 8.12, 21.113], [7.027, 9.81, 23.303], [8.472, 4.659, 22.939], [2.811, 6.28, 23.098], [8.332, 9.804, 25.026], [0.111, 6.306, 23.959], [0.111, 9.804, 23.968], [6.136, 8.06, 23.927], [0.824, 4.554, 25.732], [4.1, 4.582, 23.063], [4.167, 0.995, 23.062], [8.796, 8.264, 20.91], [1.377, 3.091, 21.14], [4.164, 3.052, 16.809], [7.964, 8.677, 15.188], [9.549, 8.059, 24.668], [9.288, 1.064, 21.007], [3.191, 4.56, 24.844], [0.765, 1.183, 21.662], [3.336, 0.984, 21.251], [2.64, 9.753, 23.049], [8.829, 6.989, 17.518], [2.424, 2.698, 19.564], [5.923, 4.603, 14.428], [5.111, 9.783, 22.519], [0.823, 1.059, 25.742], [8.968, 4.362, 20.863], [2.976, 9.632, 15.279], [8.565, 1.136, 15.175], [0.366, 4.792, 21.332], [1.863, 2.806, 24.893], [0.822, 8.053, 25.74], [7.719, 6.356, 21.049], [1.876, 10.034, 21.037], [2.167, 10.009, 19.146], [4.861, 3.501, 18.531], [2.601, 2.951, 23.004], [9.987, 6.863, 14.969], [8.469, 7.126, 15.699], [6.541, 8.52, 12.778], [6.845, 1.076, 15.661], [1.376, 1.959, 14.517], [0.114, 1.252, 15.372], [4.184, 7.354, 15.269], [5.451, 6.055, 13.143], [0.279, 5.34, 17.236], [4.861, 5.134, 16.325], [1.129, 4.914, 14.447], [5.53, 1.016, 19.752], [7.532, 9.737, 11.886], [7.178, 3.289, 10.662], [2.152, 6.326, 19.004], [0.558, 6.793, 18.271], [7.594, 9.932, 21.284], [4.755, 6.912, 16.941], [0.832, 0.513, 16.789], [10.105, 1.155, 12.203], [10.088, 2.985, 16.013], [7.096, 9.4, 10.326], [5.942, 0.38, 14.418], [0.858, 4.203, 16.003], [4.171, 3.411, 14.152], [3.826, 1.13, 17.097], [2.442, 0.704, 11.194], [6.637, 0.073, 17.123], [7.42, 5.717, 15.144], [3.797, 8.25, 17.643]]}, "structure_after_r2SCAN": {"cell_angstrom": [10.5, 10.5, 31.0], "elements": "O O Si O Si Si Si O O O O Si O O O O O O O Si O Si O Si O Si Si O O Si O Si O O O O O Si O O Si O Si Si O O Si O O O O Si Si O O O Si O Si O O O O O O O O Si O Si Si O O O O O Hf O O Hf Hf Hf O O Hf O O O O O Hf O O Hf Hf Hf Hf O O O O O Hf O Hf O O O Hf O O O O O O O Hf Hf Hf Hf Hf O Hf Hf O O O O O O Hf O O Hf O O O Hf O O Hf O O O O Mo O Mo O Mo O O O O O O Mo O O Mo O Mo O O O O O Ge O O Ge O O O", "tags": "101011100100100101101010100100100100001110111010000001001110011101100010112121111111211222211212121111211221211222221111112121111111211112211111111111111111111111111111111111", "positions_angstrom": [[3.698, 1.003, 9.984], [4.858, 1.587, 7.727], [4.762, 6.601, 9.609], [4.294, 5.002, 6.805], [10.275, 6.1, 10.995], [3.76, 2.826, 12.776], [1.232, 6.376, 13.57], [9.667, 4.363, 6.21], [8.791, 8.791, 8.353], [1.479, 9.888, 11.894], [9.619, 6.216, 7.873], [8.195, 3.984, 6.83], [3.766, 5.509, 10.252], [8.882, 0.385, 5.258], [7.023, 5.058, 6.474], [9.792, 3.079, 10.414], [2.601, 3.229, 5.994], [3.092, 1.326, 12.748], [5.087, 2.617, 11.864], [2.325, 1.642, 6.095], [10.428, 6.396, 12.57], [7.65, 1.052, 6.104], [8.74, 1.004, 19.329], [9.894, 7.629, 8.609], [4.034, 8.478, 13.067], [5.708, 5.776, 7.062], [1.197, 8.036, 6.334], [0.148, 10.365, 14.326], [0.794, 8.129, 7.931], [0.125, 5.529, 6.779], [5.283, 7.465, 10.879], [8.999, 10.402, 8.359], [2.305, 1.253, 7.698], [2.473, 6.143, 12.487], [0.942, 1.291, 5.352], [7.701, 0.554, 7.656], [5.988, 5.991, 8.65], [3.509, 1.893, 8.604], [7.214, 1.058, 12.145], [9.318, 9.302, 12.306], [6.661, 2.646, 12.058], [0.524, 9.231, 5.481], [5.238, 7.552, 12.5], [3.187, 8.448, 14.473], [2.736, 3.66, 11.826], [8.339, 3.732, 8.427], [2.53, 5.141, 11.226], [3.242, 3.494, 8.614], [4.696, 9.592, 7.17], [5.389, 7.23, 6.4], [7.774, 2.646, 6.051], [4.857, 0.524, 6.469], [4.173, 8.086, 7.078], [8.86, 5.379, 10.616], [3.883, 7.493, 8.572], [3.593, 0.827, 5.486], [8.504, 3.93, 10.007], [1.746, 7.764, 14.229], [0.122, 10.26, 12.732], [1.544, 5.079, 7.439], [6.196, 0.616, 5.571], [1.266, 1.522, 10.22], [7.06, 3.465, 13.373], [10.152, 7.498, 10.187], [0.556, 6.672, 5.713], [9.282, 0.518, 9.834], [1.085, 5.275, 10.479], [10.387, 0.167, 5.838], [2.803, 8.039, 6.217], [2.924, 4.26, 7.209], [10.225, 1.584, 10.625], [10.269, 0.291, 7.449], [5.236, 3.097, 22.436], [8.696, 1.278, 23.129], [6.27, 4.879, 24.072], [10.17, 3.073, 20.376], [1.996, 6.626, 25.049], [5.25, 6.666, 22.313], [2.444, 3.844, 16.771], [3.813, 6.658, 20.497], [7.386, 6.68, 19.023], [2.745, 10.253, 17.35], [6.185, 2.913, 15.974], [8.638, 8.345, 23.064], [9.681, 1.377, 24.827], [7.932, 3.049, 21.589], [10.47, 9.794, 21.072], [6.269, 1.379, 24.079], [8.467, 3.127, 25.173], [3.325, 8.377, 25.01], [7.158, 6.632, 23.454], [6.477, 7.569, 17.024], [3.629, 4.816, 21.209], [1.996, 10.123, 25.052], [4.224, 8.384, 23.206], [7.159, 3.128, 23.454], [7.068, 10.64, 19.322], [8.465, 6.621, 25.169], [7.63, 8.647, 19.45], [1.038, 8.401, 17.489], [8.272, 5.014, 19.23], [10.108, 7.302, 19.815], [9.682, 4.878, 24.814], [5.261, 6.561, 19.065], [4.456, 2.821, 20.332], [3.321, 1.375, 25.0], [0.244, 3.119, 24.11], [3.334, 8.43, 21.262], [7.159, 10.129, 23.457], [8.601, 4.982, 23.098], [2.94, 6.598, 23.252], [8.464, 10.123, 25.18], [0.243, 6.625, 24.113], [0.243, 10.123, 24.122], [6.268, 8.379, 24.081], [0.956, 4.872, 25.887], [4.232, 4.898, 23.222], [4.297, 1.312, 23.22], [8.928, 8.557, 21.058], [1.506, 3.393, 21.289], [4.266, 3.2, 16.968], [8.072, 8.764, 15.186], [9.681, 8.377, 24.822], [9.431, 1.377, 21.159], [3.323, 4.879, 24.999], [0.905, 1.469, 21.789], [3.483, 1.274, 21.391], [2.777, 10.069, 23.204], [8.906, 7.14, 17.557], [2.567, 3.0, 19.72], [5.944, 4.695, 14.492], [5.248, 10.1, 22.679], [0.955, 1.377, 25.896], [9.099, 4.688, 21.028], [3.004, 9.735, 15.368], [8.666, 1.349, 15.295], [0.501, 5.114, 21.497], [1.995, 3.124, 25.047], [0.954, 8.372, 25.894], [7.835, 6.669, 21.208], [2.026, 10.315, 21.17], [2.31, 10.235, 19.266], [4.988, 3.702, 18.654], [2.746, 3.252, 23.162], [10.033, 6.873, 15.005], [8.53, 7.212, 15.739], [6.554, 8.565, 12.837], [6.947, 1.238, 15.773], [1.489, 2.133, 14.582], [0.221, 1.448, 15.446], [4.154, 7.421, 15.368], [5.464, 6.125, 13.183], [0.455, 5.552, 17.328], [4.936, 5.273, 16.426], [1.312, 5.069, 14.526], [5.692, 1.314, 19.915], [7.573, 9.774, 11.979], [7.209, 3.298, 10.7], [2.239, 6.6, 19.176], [0.655, 7.002, 18.393], [7.721, 10.213, 21.426], [4.826, 7.063, 17.041], [0.93, 0.715, 16.87], [10.121, 1.222, 12.203], [10.203, 3.197, 16.06], [7.193, 9.408, 10.408], [6.085, 0.46, 14.549], [0.986, 4.395, 16.089], [4.215, 3.512, 14.166], [3.941, 1.267, 17.198], [2.466, 0.756, 11.23], [6.786, 0.286, 17.263], [7.444, 5.829, 15.193], [3.891, 8.441, 17.701]]}, "run_times": ["melt and quench of 2 cells with the learned potential PET-MAD, 64 runs (174 atoms): 3,781 to 7,024 s each on 4 vCPUs (AMD EPYC, Intel Xeon).", "r²SCAN relaxation, 128 runs (174 atoms): 132 to 1,080 s each on 16 vCPUs (AMD EPYC, Intel Xeon).", "HSE06 single point, 3 runs (174 atoms): 662 to 1,084 s each on 16 vCPUs (AMD EPYC, Intel Xeon)."]}